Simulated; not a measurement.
{"series": "Ir(CH2CHCH2)(CH2CCH2)* → Ir(CH2CHCH2)* + CH2CCH2*, on the clean faces of conductors", "what_changes": "the face", "about": "These values are gathered from the members' own records, and the series may have further members that aren't given here. A pair of members is compared in the methods that have both. The methods disagree on it if two put it in opposite orders, each by more than any stated margin, and it's otherwise too close to tell if one is within that margin. Signs are counted likewise. A percentage is null where the mean size is within the margin. Agreement between methods doesn't show that they're right.", "quantities": [{"quantity": "the reaction's energy, in eV", "methods_and_checks": ["Plane-wave PAW DFT. rev-vdW-DF2 made the structures and vibrations, from starts that learned potentials proposed, and r²SCAN+rVV10, optB88-vdW and RPBE are single points on those structures. optB88-vdW is close kin to rev-vdW-DF2, so their agreement shows little, and RPBE has no dispersion, so it binds large fragments too weakly. A star marks what is adsorbed. Each fragment is alone in its cell on a clean face, where a film that grows is crowded and rough. Energies are electronic, with no zero-point energy unless they say so. Against 9 binding energies of H, O and small molecules on Ru, Rh and Ir, derived from measurements, the mean absolute error was 0.33 eV (29% of the mean size) in rev-vdW-DF2, 0.49 (43%) in r²SCAN+rVV10, 0.33 (29%) in optB88-vdW and 0.29 (25%) in RPBE. In rev-vdW-DF2, all of them were too strong. RPBE's error is mostly that of NH₃ and two alkanes, which it binds too weakly or not at all. In rev-vdW-DF2, 7 differences between them of over 0.2 eV (0.61 on average) were 25% off, and 100% had the right sign. So rev-vdW-DF2 missed our pass mark (0.2 eV and 25%, with differences under 50% off and 85% right in sign). Trends between faces are barely tested. No measured case had a halogen, a precursor or a large ligand, or was on Mo or a compound. In all 26 whole reactions that were checked against tabulated enthalpies (of metal halides, carbonyls and RuO₄), all four methods put the way from the gaseous precursor to the film too far uphill, by a mean 1.6 to 1.9 eV a molecule (47% to 57% of the mean size). Their spread doesn't show this error, and how it's shared among the steps is unknown."], "members": [{"member": "Ir(111)", "rev-vdW-DF2": 0.07, "r²SCAN+rVV10": 0.05, "optB88-vdW": 0.09, "RPBE": -0.15}, {"member": "Ir(211)", "rev-vdW-DF2": -0.18, "r²SCAN+rVV10": -0.16, "optB88-vdW": -0.22, "RPBE": -0.39}, {"member": "IrSi(011)", "rev-vdW-DF2": 0.31, "r²SCAN+rVV10": 0.24, "optB88-vdW": 0.31, "RPBE": 0.23}], "agreement": {"margin": 0.05, "all methods but RPBE": {"on_each_member's_sign": {"agree": 2, "disagree": 0, "too_close_to_tell": 1}, "on_each_pair's_order": {"agree": 3, "disagree": 0}}, "all methods": {"on_each_member's_sign": {"agree": 2, "disagree": 1}, "on_each_pair's_order": {"agree": 3, "disagree": 0}}, "r²SCAN+rVV10 against rev-vdW-DF2": {"on_each_member's_sign": {"agree": 2, "disagree": 0, "too_close_to_tell": 1}, "on_each_pair's_order": {"agree": 3, "disagree": 0}, "mean_difference": -0.0233, "mean_absolute_difference_as_percent_of_the_mean_size": 19.6, "mean_absolute_difference_in_changes_between_members_as_percent_of_their_mean_size": 18.4}, "optB88-vdW against rev-vdW-DF2": {"on_each_member's_sign": {"agree": 3, "disagree": 0}, "on_each_pair's_order": {"agree": 3, "disagree": 0}, "mean_difference": -0.00667, "mean_absolute_difference_as_percent_of_the_mean_size": 10.7, "mean_absolute_difference_in_changes_between_members_as_percent_of_their_mean_size": 12.2}, "RPBE against rev-vdW-DF2": {"on_each_member's_sign": {"agree": 2, "disagree": 1}, "on_each_pair's_order": {"agree": 3, "disagree": 0}, "mean_difference": -0.17, "mean_absolute_difference_as_percent_of_the_mean_size": 91.1, "mean_absolute_difference_in_changes_between_members_as_percent_of_their_mean_size": 28.6}}}, {"quantity": "the barrier, as the rise from the reactants to the highest of them, the top and the products, in eV", "methods_and_checks": ["Plane-wave PAW DFT. rev-vdW-DF2 made the structures and vibrations, from starts that learned potentials proposed, and r²SCAN+rVV10, optB88-vdW and RPBE are single points on those structures. optB88-vdW is close kin to rev-vdW-DF2, so their agreement shows little, and RPBE has no dispersion, so it binds large fragments too weakly. A star marks what is adsorbed. Each fragment is alone in its cell on a clean face, where a film that grows is crowded and rough. Energies are electronic, with no zero-point energy unless they say so. Against 15 barriers of small molecules on Ru, Rh, Ir and NiAl, derived from measurements (three are those of functionals that match molecular beams, one of them RPBE), the mean absolute error was 0.41 eV (46% of the mean size) in rev-vdW-DF2, 0.50 (55%) in r²SCAN+rVV10, 0.35 (39%) in optB88-vdW and 0.16 (18%) in RPBE. On average rev-vdW-DF2 put the 7 from the gas 0.56 eV (77%) too low, the 5 splittings on the surface 0.29 eV (31%) too low and the 3 recombinations 0.28 eV (22%) too high. In rev-vdW-DF2, 29 differences between them of over 0.2 eV (0.87 on average) were 58% off, and 86% had the right sign. So rev-vdW-DF2 missed our pass mark (0.2 eV and 25%, with differences under 50% off and 85% right in sign). RPBE met it. Trends between faces are barely tested. No measured case had a halogen, a precursor or a large ligand, or was on Mo or a silicide. In all 26 whole reactions that were checked against tabulated enthalpies (of metal halides, carbonyls and RuO₄), all four methods put the way from the gaseous precursor to the film too far uphill, by a mean 1.6 to 1.9 eV a molecule (47% to 57% of the mean size). Their spread doesn't show this error, and how it's shared among the steps is unknown."], "members": [{"member": "Ir(111)", "rev-vdW-DF2": 0.35, "r²SCAN+rVV10": 0.36, "optB88-vdW": 0.35, "RPBE": 0.22}, {"member": "Ir(211)", "rev-vdW-DF2": 0.76, "r²SCAN+rVV10": 0.8, "optB88-vdW": 0.72, "RPBE": 0.75}, {"member": "IrSi(011)", "rev-vdW-DF2": 0.86, "r²SCAN+rVV10": 0.86, "optB88-vdW": 0.81, "RPBE": 0.77}], "agreement": {"margin": 0.05, "all methods but RPBE": {"on_each_member's_sign": {"agree": 3, "disagree": 0}, "on_each_pair's_order": {"agree": 3, "disagree": 0}}, "all methods": {"on_each_member's_sign": {"agree": 3, "disagree": 0}, "on_each_pair's_order": {"agree": 2, "disagree": 0, "too_close_to_tell": 1}}, "r²SCAN+rVV10 against rev-vdW-DF2": {"on_each_member's_sign": {"agree": 3, "disagree": 0}, "on_each_pair's_order": {"agree": 3, "disagree": 0}, "mean_difference": 0.0167, "mean_absolute_difference_as_percent_of_the_mean_size": 2.5, "mean_absolute_difference_in_changes_between_members_as_percent_of_their_mean_size": 7.8}, "optB88-vdW against rev-vdW-DF2": {"on_each_member's_sign": {"agree": 3, "disagree": 0}, "on_each_pair's_order": {"agree": 3, "disagree": 0}, "mean_difference": -0.03, "mean_absolute_difference_as_percent_of_the_mean_size": 4.6, "mean_absolute_difference_in_changes_between_members_as_percent_of_their_mean_size": 9.8}, "RPBE against rev-vdW-DF2": {"on_each_member's_sign": {"agree": 3, "disagree": 0}, "on_each_pair's_order": {"agree": 2, "disagree": 0, "too_close_to_tell": 1}, "mean_difference": -0.0767, "mean_absolute_difference_as_percent_of_the_mean_size": 11.7, "mean_absolute_difference_in_changes_between_members_as_percent_of_their_mean_size": 23.5}}}]}